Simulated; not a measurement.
{"formula": "Mg2Pd6Te", "space_group": "P-62m", "property": "plasma frequency and Fermi velocity", "method": {"name": "r²SCAN", "program": "The DFT code and BoltzTraP2 26.3.1", "known_error": "In our tests on 28 metals, its plasma frequencies missed the measured ones by 13% in the median and were mostly too high, most of all in the magnets Fe and FeSn, at 1.7 and 2.6 times the measured."}, "notes": ["BoltzTraP2 interpolated the bands from 792 irreducible k-points. The sums over the Fermi surface are at 300 K, without spin–orbit coupling. The plasma frequency is Drude's, unscreened. All electrons are taken to have one mean free path λ, which isn't calculated. Correlations that make electrons heavier are left out."], "structure": {"cell": {"a": 7.458, "c": 3.036}, "sites": [["Mg", "2c", "1/3", "2/3", 0], ["Pd", "3f", 0.3008, 0, 0], ["Pd", "3g", 0.6245, 0, 0.5], ["Te", "1b", 0, 0, 0.5]], "relaxed_in": "r²SCAN", "starting_structure": "a calculated one from the Alexandria database"}, "values": {"plasma_frequency_eV": 4.27, "rms_fermi_velocity_1e5_m_per_s": 6.48, "resistivity_times_mean_free_path_1e-16_ohm_m2": 18.1, "lowest_plasma_frequency_eV": 3.77, "highest_plasma_frequency_eV": 5.12, "resistivity_times_mean_free_path_along_best_axis_1e-16_ohm_m2": 12.3, "resistivity_times_mean_free_path_along_worst_axis_1e-16_ohm_m2": 23.7}, "ground_state": {"method": "r²SCAN", "program": "dft", "energy_above_hull_meV_per_atom": 102, "magnetic_order": "none"}, "notes_on_the_results": {"notes": ["The plasma frequency is 3.77 eV in the ab plane and 5.12 along c, with a root mean square of 4.27. On their own k-mesh, these sums have 0.27 states per eV and atom at the Fermi level.", "The resistivity times λ is 23.7 × 10⁻¹⁶ Ω m² in the ab plane and 12.3 along c, with a harmonic mean of 18.1."]}, "run_times": {"this_property": ["r²SCAN single point with band energies, 2 runs (9 atoms, 351 k-points): 44 s (bands at 64 k-points) and 46 s (bands at 144 k-points) on 4 vCPUs (Intel Xeon).", "r²SCAN single point with band energies, 5 runs (9 atoms, 351 k-points): from 13 s (bands at 320 k-points) to 19 s (bands at 792 k-points) on 16 vCPUs (AMD EPYC), summing to 79 s.", "BoltzTraP2, band interpolation and Boltzmann transport, 4 runs (9 atoms, 6 bands): from 7 s (320 irreducible k-points) to 10 s (792 irreducible k-points) on 4 vCPUs (AMD EPYC), summing to 35 s.", "Together these used 29 vCPU-minutes."]}}